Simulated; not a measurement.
{"formula": "TlHSO4", "space_group": "P2_1/c", "property": "electric field gradients and quadrupole couplings", "method": {"name": "r²SCAN+rVV10", "program": "dft", "known_error": "In our tests on 74 crystals, 83 quadrupole couplings of various elements lay typically 10% from the measured ones, and within 25% four times in five, though small ones can be far off."}, "notes": ["The gradients are for atoms at rest. Vzz is the tensor's principal value of largest size. A coupling is the size of eQVzz/h, for the isotope's tabulated quadrupole moment Q (Stone, IAEA, INDC(NDS)-0833, 2021). A site's number counts its element's sites in the structure's order.", "Spin–orbit coupling is left out, which can move the gradients at and beside Tl. In our tests it moved some heavy elements' by next to nothing, and Bi's in Bi₂Se₃ by over half.", "We haven't compared a gradient at Tl with measurement, so the known error doesn't cover it.", "Our tests had no ²H. Where water or a CH₃, NH₃ or NH₄ group turns, a measured coupling is an average, and can be far smaller.", "The remaining notes are on the crystal's structure and ground state.", "The gap in r²SCAN+rVV10 is typically 20 to 30% too narrow, by our tests.", "With spin–orbit coupling a gap in r²SCAN+rVV10 is usually too narrow, so it needn't be nearer the real one than the gap without."], "caution": "Some of these results are doubtful; see the notes after them.", "structure": {"cell": {"a": 7.633, "b": 5.573, "c": 10.405, "beta": 118.57}, "sites": [["Tl", "4e", 0.2119, 0.2294, 0.3519], ["H", "4e", 0.465, 0.5027, 0.7144], ["S", "4e", 0.2367, 0.7344, 0.1013], ["O", "4e", 0.0681, 0.7365, 0.9561], ["O", "4e", 0.1892, 0.7477, 0.2216], ["O", "4e", 0.3568, 0.5303, 0.6096], ["O", "4e", 0.3751, 0.5327, 0.1239]], "relaxed_in": "r²SCAN+rVV10", "starting_structure": "a guess, made by putting other elements into another crystal's structure, and relaxing or resizing it with learned potentials"}, "values": {"sites": {"Tl": {"Vzz_1e21_V_per_m2": -2.89, "asymmetry": 0.17}, "H": {"Vzz_1e21_V_per_m2": 2.26, "asymmetry": 0.2, "isotope": "2H", "quadrupole_coupling_size_MHz": 0.156, "highest_NQR_line_MHz": 0.125}, "S": {"Vzz_1e21_V_per_m2": 5.3, "asymmetry": 0.49, "isotope": "33S", "quadrupole_coupling_size_MHz": 8.9, "highest_NQR_line_MHz": 4.62}, "O1": {"Vzz_1e21_V_per_m2": 12.8, "asymmetry": 0.08, "Vzz_axis": "towards a neighbouring S", "isotope": "17O", "quadrupole_coupling_size_MHz": 7.95, "highest_NQR_line_MHz": 2.38}, "O2": {"Vzz_1e21_V_per_m2": 12.6, "asymmetry": 0.12, "Vzz_axis": "towards a neighbouring S", "isotope": "17O", "quadrupole_coupling_size_MHz": 7.78, "highest_NQR_line_MHz": 2.33}, "O3": {"Vzz_1e21_V_per_m2": 14.1, "asymmetry": 0.91, "Vzz_axis": "at 50° to the line to its nearest atom, an H", "isotope": "17O", "quadrupole_coupling_size_MHz": 8.74, "highest_NQR_line_MHz": 2.35}, "O4": {"Vzz_1e21_V_per_m2": 13.0, "asymmetry": 0.19, "Vzz_axis": "towards a neighbouring S", "isotope": "17O", "quadrupole_coupling_size_MHz": 8.07, "highest_NQR_line_MHz": 2.4}}}, "ground_state": {"method": "r²SCAN+rVV10", "program": "dft", "energy_above_hull_meV_per_atom": 0, "magnetic_order": "none"}, "notes_on_the_results": {"notes": ["By Löwdin's projections, O1's p orbital along the axis of Vzz holds 1.44 electrons, and the two across it 1.76 each on average; O3's p orbital along the axis of Vzz holds 1.40 electrons, and the two across it 1.78 each on average; O4's p orbital along the axis of Vzz holds 1.44 electrons, and the two across it 1.77 each on average. These counts move charge from anions to cations, so they compare only between sites with like neighbours, and to about 0.03 electron. In our tests such counts followed large changes of a gradient, but not always those of about 10%.", "Where the asymmetry is near 1, Vzz's sign and axis say little."]}, "run_times": {"this_property": ["r²SCAN+rVV10 single point with electric field gradients (28 atoms, 100 k-points): 21 s on 16 vCPUs (Intel Xeon).", "r²SCAN+rVV10 single point (28 atoms, 100 k-points): 13 s on 16 vCPUs (AMD EPYC).", "Together these used 9.1 vCPU-minutes."]}}